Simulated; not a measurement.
{"formula": "BiCuF6", "space_group": "R-3", "property": "vacancy", "of": {"defect": "Bi vacancy", "charge": 0}, "method": {"name": "r²SCAN supercell, relaxed in a fixed cell", "program": "dft", "known_error": "In 25 pure metals the vacancy's energy was 0.3 eV from the measured one on average and up to 1.1 eV off, and five vacancies other than O's in compounds with a gap were 0.2 to 1.1 eV too low; no alloy or metallic compound was checked, and of magnetic compounds only two oxides, whose O vacancies were 0.3 and 0.9 eV too high."}, "notes": ["Only the neutral defect was calculated, though in a crystal with a gap a charged one may cost less.", "The values leave out spin–orbit coupling.", "The remaining notes are on the crystal's structure and ground state.", "r²SCAN can choose the wrong magnetic order, or give one to a crystal that really has none."], "caution": "The crystal's structure or ground state is in some doubt; see the notes after the results.", "values": {"formation_energy_with_its_atom_put_in_its_element_eV": null, "element_as": null, "change_of_net_moment_muB": null}, "structure": {"cell": {"a": 5.244, "c": 14.45}, "sites": [["Bi", "3a", 0, 0, 0], ["Cu", "3b", 0, 0, 0.5], ["F", "18f", 0.0365, 0.3773, 0.2432]], "relaxed_in": "r²SCAN", "starting_structure": "a calculated one, made by putting other elements into a structure from the Materials Project or the Crystallography Open Database and relaxing it with the learned potential PET-OMat"}, "ground_state": {"method": "r²SCAN", "program": "dft", "energy_above_hull_meV_per_atom": 31, "magnetic_order": "antiferromagnetic"}, "notes_on_the_results": {"notes": ["Its energy isn't settled. Of the 21 atoms over 5.2 Å away, it moves 2 by more than the 0.5 Å that is allowed. The largest such move is Bi's 0.52 Å, so the supercell may be too small for it, or the crystal unstable. In a supercell of 64 atoms that repeats every 10.5 Å, the calculation gave 11.31 eV for the vacancy, against rhombohedral Bi (space group R-3m). That is after 0.14 eV was taken off, by an estimate, for electrons or holes that crowd the bands. The cell's net moment changed by 0.98 μB. A lone vacancy's energy in this crystal may be very different, so nothing here counts as a value. A learned potential (PET-OMat) gave DFT its first guess. Seven further starting structures for DFT had a new bond between two of the vacancy's anions, or one anion moved into the empty site. One of the second kind gave the lowest form.", "The remaining notes are on the crystal's structure and ground state.", "In its magnetic order, a distortion strains the crystal by up to 0.3%, which is averaged out in the structure that is given.", "Without a U, the gap in r²SCAN of a compound with moments on an open d shell can be several times too narrow."]}, "run_times": {"this_property": ["The learned potential PET-OMat, relaxations of a supercell with a vacancy (63 atoms, 1 defect position): 1.8 min on 16 vCPUs (AMD EPYC).", "r²SCAN relaxation in a fixed cell, 11 runs (12 k-points, spin-polarised): from 2.7 min (64 atoms, 9 steps) to 10 min (63 atoms, 24 steps) on 16 vCPUs (Intel Xeon), summing to 54 min.", "r²SCAN single point, 16 runs (spin-polarised): from 9 s (16 atoms, 48 k-points) to 5.9 min (64 atoms, 48 k-points) on 16 vCPUs (Intel Xeon), summing to 31 min.", "Together these used 23 vCPU-hours.", "Its runs, timed or not, include those on the perfect crystal, but not any shared ones behind its element's energy."]}}